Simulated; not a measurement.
{"formula": "AgIO3", "space_group": "Pbca", "property": "band gap under pressure", "method": {"name": "r²SCAN+rVV10, from cells of slightly less and more volume with the shape and atoms relaxed, at 0 K", "program": "dft", "known_error": "In our tests of r²SCAN on nine mostly stiff crystals without moments, the gap's dE/d ln V was on average 1.0 eV from the measured one and its dE/dP 7 meV per GPa, though a soft crystal's error per GPa can be many times that."}, "notes": ["Its molecules, chains or layers are only weakly bound to one another, so the modulus, and any slope per GPa, is rough.", "The slopes leave out spin–orbit coupling, which can change them.", "The remaining notes are on the crystal's structure and ground state.", "r²SCAN+rVV10 puts Cu's and Ag's filled d levels too high, so such a compound's gap is typically 0.8 to 1.5 eV too narrow, and can close."], "caution": "Some of these results are doubtful; see the notes after them.", "structure": {"cell": {"a": 5.367, "b": 7.411, "c": 15.127}, "sites": [["Ag", "8c", 0.2398, 0.1542, 0.2109], ["I", "8c", 0.2243, 0.5969, 0.9189], ["O", "8c", 0.0134, 0.7099, 0.4137], ["O", "8c", 0.0164, 0.5777, 0.0878], ["O", "8c", 0.1718, 0.0968, 0.8037]], "relaxed_in": "r²SCAN+rVV10", "starting_structure": "a measured one from the Crystallography Open Database"}, "values": {"gap_slope_with_pressure_meV_per_GPa": -10.9, "gap_slope_with_log_volume_eV": 0.46, "least_direct_gap_slope_with_log_volume_eV": 0.08, "hydrostatic_bulk_modulus_GPa": 41.9}, "ground_state": {"method": "r²SCAN+rVV10", "program": "dft", "energy_above_hull_meV_per_atom": 0, "band_gap_eV": 2.68, "band_gap_with_spin_orbit_eV": 2.62, "magnetic_order": "none"}, "notes_on_the_results": {"notes": ["With 2% less and more volume (steps of 0.02 in ln V), and the shape and atoms relaxed, the pressure changes by +0.90 and −0.78 GPa, which is a bulk modulus of 41.9 GPa. Each 1% of volume changes a by 0.58%, b by 0.38% and c by 0.04%.", "The r²SCAN+rVV10 gap changes by −8 meV when squeezed and by +10 meV when stretched, so dE/d ln V is 0.46 eV and dE/dP is −10.9 meV per GPa.", "The least direct gap changes by −1 meV when squeezed and by +2 meV when stretched, so its dE/d ln V is 0.08 eV and its dE/dP is −1.9 meV per GPa.", "A slope of under 1 eV in the volume is within the method's error, so even its sign is unsure.", "The remaining notes are on the crystal's structure and ground state.", "Its volume ends 6% smaller than in the measured structure from which it began. The calculation leaves out thermal and zero-point expansion.", "The crystal's relaxation began in space group Pca2_1 with 40 atoms in the primitive cell, and ended within 0.03 Å of the higher symmetry of space group Pbca."]}, "run_times": {"this_property": ["r²SCAN+rVV10 relaxation in a fixed cell, 6 runs (40 atoms, 64 k-points): from 61 s (1 step) to 3.0 min (6 steps) on 16 vCPUs (Intel Xeon), summing to 14 min.", "r²SCAN+rVV10 single point with band energies, 3 runs (40 atoms, bands at 30 k-points): from 44 s to 67 s (both of those: 18 k-points) on 16 vCPUs (Intel Xeon), summing to 2.9 min.", "Together these used 4.4 vCPU-hours."]}}